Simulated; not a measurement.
{"formula": "Cu2MnSbO4", "space_group": "P-3m1", "property": "magnetic moments under pressure", "method": {"name": "r²SCAN+U (U = 1.7 eV on Mn), from cells of slightly less and more volume with the shape and atoms relaxed, at 0 K", "program": "dft", "known_error": "In our tests of r²SCAN on three strongly magnetic metals, the net moment's fall with pressure was within 12% of the measured one in two of them, but three times too small in YFe₂, and in 29 crystals whose d ln m/d ln V was 1 or more, another meta-GGA found no magnetic order in half, and typically differed by a factor of two in the rest."}, "notes": ["The values leave out spin–orbit coupling.", "The remaining notes are on the crystal's structure and ground state.", "r²SCAN+U can choose the wrong magnetic order, or give one to a crystal that really has none."], "caution": "Some of these results are doubtful; see the notes after them.", "values": {"log_moment_slope_with_log_volume": 0.67, "hydrostatic_bulk_modulus_GPa": 93.4}, "structure": {"cell": {"a": 3.323, "c": 11.58}, "sites": [["Cu", "2d", "1/3", "2/3", 0.2339], ["Mn", "1a", 0, 0, 0], ["Sb", "1b", 0, 0, 0.5], ["O", "2d", "1/3", "2/3", 0.0796], ["O", "2d", "1/3", "2/3", 0.392]], "relaxed_in": "r²SCAN+U (U = 1.7 eV on Mn)", "starting_structure": "a calculated one from the Alexandria database"}, "ground_state": {"method": "r²SCAN+U", "program": "dft", "energy_above_hull_meV_per_atom": 335, "magnetic_order": "ferromagnetic", "kind_of_order_is_decided_in_this_method": false}, "notes_on_the_results": {"notes": ["With 2% less and more volume (steps of 0.02 in ln V), and the shape and atoms relaxed, in the same magnetic order, the pressure changes by +1.92 and −1.82 GPa, which is a bulk modulus of 93.4 GPa. Each 1% of volume changes a by 0.54% and c by −0.08%.", "The integral of the spin density's size, which is 0.61 μB per atom, changes by −1.34% when squeezed and by +1.36% when stretched, so d ln m/d ln V is 0.67. The net moment changes by −0.001 and +0.001 μB per formula unit.", "In this method a strain lowers the structure's energy, so it is mechanically unstable, and these results are for it with its symmetry kept.", "The remaining notes are on the crystal's structure and ground state.", "The magnetic order is undecided, since the lowest states are too close to rank with confidence.", "The Mn ions lie on a symmetry axis and, by a rough count from the net moment, may have their d level partly filled. Uniform strains that split it led to no clearly lower state, but no run started from a Jahn–Teller distortion that alternates from ion to ion. So r²SCAN+U could have missed a gap that needs such a distortion, or an order of the orbitals or charges.", "The crystal comes out as a metal with its U, which suits insulators: a U favours moments, and an order of charges or orbitals that would open a gap can be missed."]}, "run_times": {"this_property": ["r²SCAN+U relaxation in a fixed cell, 5 runs (8 atoms, 972 k-points, spin-polarised): from 12 s (1 step) to 22 s (4 steps) on 16 vCPUs (AMD EPYC), summing to 86 s."]}}